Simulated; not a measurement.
{"material": "amorphous Sb₂₆Se₇₄", "nominal_atomic_percent": {"Sb": 26.0, "Se": 74.0}, "how_its_cells_were_made": "A learned potential (a NEP) cooled 6 melts of about 100 atoms (starting temperature 1200 K) at 0.7 K/ps, under 0.3 GPa, and another, PET-MAD, annealed them. VASP, in r²SCAN+rVV10 without spin, then relaxed each glass's atoms and volume at 0 K. The melts were cooled under a load, which was chosen to bring six trial glasses near their measured densities. So fast a quench leaves more disorder than a real glass has, and the composition may really crystallise or unmix.", "cell": "Number 5 of 6. One cell's values scatter about the glass's.", "atoms_in_the_cell": {"Sb": 26, "Se": 74}, "structure": {"method": "A learned potential's quench, last relaxed in r²SCAN+rVV10 by our DFT code.", "cubic_cell_side_angstrom": 14.467, "positions_angstrom": {"Sb": [[1.23, 9.13, 10.6], [6.43, 2.31, 6.05], [9.69, 7.92, 9.19], [10.05, 13.86, 9.25], [5.5, 8.75, 10.33], [13.53, 3.92, 0.4], [0.84, 5.85, 3.1], [3.77, 8.92, 7.4], [8.77, 9.12, 13.39], [3.86, 3.66, 2.2], [3.53, 10.84, 13.19], [0.45, 12.73, 0.96], [12.01, 1.17, 12.52], [10.0, 4.35, 14.35], [0.12, 7.99, 5.86], [7.52, 12.93, 6.22], [1.38, 0.92, 12.8], [13.3, 2.58, 7.45], [2.25, 11.25, 4.61], [4.77, 5.1, 7.75], [11.13, 5.97, 4.08], [10.52, 9.62, 6.01], [6.81, 11.95, 10.39], [3.81, 6.54, 13.16], [4.33, 7.94, 3.78], [11.95, 14.29, 5.47]], "Se": [[5.29, 14.33, 3.73], [8.58, 1.64, 3.07], [14.16, 11.67, 3.84], [8.75, 2.41, 13.04], [11.83, 8.52, 4.0], [9.05, 3.17, 10.87], [4.52, 3.89, 5.39], [3.74, 12.95, 7.5], [1.35, 12.73, 12.92], [12.43, 11.17, 6.92], [7.39, 14.2, 2.54], [3.28, 11.9, 2.04], [3.26, 10.86, 10.56], [3.65, 6.16, 1.61], [3.74, 14.22, 1.98], [8.7, 10.03, 3.08], [8.96, 6.68, 2.58], [12.05, 4.37, 12.72], [13.88, 5.43, 5.3], [9.08, 0.46, 6.91], [8.86, 10.37, 11.12], [11.5, 10.9, 1.41], [11.37, 13.07, 12.05], [12.18, 2.41, 5.12], [11.32, 8.72, 12.84], [6.56, 10.99, 2.49], [1.34, 2.93, 6.69], [11.3, 7.17, 11.07], [11.38, 2.92, 1.58], [2.98, 2.79, 10.25], [7.48, 3.27, 1.66], [14.08, 11.31, 10.33], [5.57, 4.53, 13.38], [7.94, 14.23, 10.71], [9.27, 6.2, 5.96], [7.52, 6.78, 10.38], [5.69, 14.3, 7.66], [2.32, 1.52, 8.27], [14.06, 14.02, 3.86], [6.96, 3.6, 8.13], [13.91, 0.79, 0.13], [10.16, 5.56, 8.05], [7.34, 5.1, 3.15], [5.05, 1.78, 10.58], [9.82, 11.63, 4.45], [8.2, 11.25, 8.03], [13.41, 6.37, 1.38], [3.8, 6.81, 10.42], [5.42, 13.08, 12.75], [12.05, 10.84, 9.3], [1.8, 4.77, 12.95], [8.15, 6.61, 12.64], [4.13, 14.07, 11.07], [1.47, 9.01, 13.16], [2.04, 9.04, 3.1], [2.56, 13.75, 5.67], [0.33, 6.03, 11.61], [10.84, 1.9, 9.91], [13.4, 10.85, 0.03], [9.56, 13.16, 13.59], [4.08, 2.87, 14.14], [13.17, 5.59, 8.61], [4.8, 10.22, 5.36], [13.27, 7.91, 8.15], [10.68, 13.11, 1.17], [1.29, 3.28, 2.73], [0.88, 5.21, 9.45], [1.45, 10.42, 6.99], [13.21, 14.43, 7.73], [2.49, 6.88, 6.4], [14.08, 1.23, 10.93], [5.69, 9.12, 12.87], [6.1, 7.2, 7.13], [5.73, 8.94, 1.75]]}}, "density": {"method": "The volume that VASP's r²SCAN+rVV10 gave after the learned potential's quench.", "known_error": "It was about 4% under the measured density in 32 chalcogenide glasses and films.", "g_per_cm3": 4.94}, "thermal_conductivity": {"method": "Calculated by the harmonic theory of Allen and Feldman, in r²SCAN+rVV10 without spin, by our plane-wave PAW DFT code. That relaxed the cell's atoms again at its volume, to 0.003 eV/Å, and found its force constants by perturbation theory, at 300 eV and Γ. They were interpolated to 4×4×4 wavevectors. The long-ranged forces of the Born charges are left out in this cell, where the filled and empty levels at that k-point, which may be a defect's, lie within 0.5 eV, and the levels there are smeared by 0.05 eV. A mode's diffusivity sums its couplings to the others by the heat flux, and we gave that sum's delta function a Gaussian's standard deviation of 0.33 meV, which is four spacings of the lower half of the modes. The modes have Bose–Einstein statistics, and the structure is frozen at every temperature. Anharmonicity, the long free paths of sound waves, any electrons' heat and a film's interfaces are left out.", "known_error": "It usually reads low, and it failed its check on changes. For about 35 chalcogenide glasses and films at room temperature, it gave a median of about 0.75 of the measured value, and 0.6 to 1.15 for eight in ten. Most bulk selenides read about 0.7, as did Ge₂Sb₂Te₅, the best-measured film, while one laboratory's films and two Te-rich glasses mostly read high. It followed the changes among bulk Ge–Ga–Se glasses, but among like tellurides it did worse than assuming none. Other temperatures are unchecked, and many such glasses soften or crystallise below 600 K.", "cautions": ["Some of these results are doubtful; see the notes after them."], "at_300_k_w_per_m_k": 0.15, "along_x_y_and_z_at_300_k_w_per_m_k": [0.156, 0.15, 0.142], "by_temperature_w_per_m_k": {"100 K": 0.138, "150 K": 0.145, "200 K": 0.147, "250 K": 0.149, "300 K": 0.15, "400 K": 0.15, "500 K": 0.151, "600 K": 0.151}, "notes_on_the_results": {"cautions": ["In this cell, some interpolated modes away from Γ are imaginary, and are left out."]}}, "run_times": ["r²SCAN+rVV10 relaxation, perturbation theory and Allen–Feldman sums in our DFT code (100 atoms): 1,088 s on 16 vCPUs (AMD EPYC)."]}